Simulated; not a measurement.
{"material": "amorphous Al₀.₇Ga₀.₃O₁.₅ on monolayer WSe₂", "family": "amorphous insulators on monolayer channels", "design": {"channel": "WSe2", "host": "Al", "guest": "Ga", "share": 0.3, "nitrogen": 0}, "what": "one periodic stack of amorphous Al₀.₇Ga₀.₃O₁.₅ and monolayer WSe₂, with two interfaces", "formula": "Al42Ga18W12H8O94Se24", "method": "A stack is periodic, with one perfect trigonal prismatic sheet of 12 formula units between the two faces of a film of the insulator. The film was melted and quenched alone by the learned potential PET-MAD, with every mass set to 25 u, and four hydrogens on each face, which extra anions balance (two H₂O in an oxide). Restraints kept it within 21 Å, the anions apart, and each hydrogen on an anion near its face. That potential, with D3's dispersion, laid the sheet on the film and set the stack's height. Then r²SCAN+rVV10 relaxed its atoms for up to about eight steps at Γ, and r²SCAN at one other k-point lined up the sheet and the film's middle by the potentials at their atoms. The insulator's edges are medians over 6 cells of the glass alone, which PET-MAD quenched and r²SCAN relaxed. They are from PBE0 with 1/ε∞ of exact exchange, in one snapshot of PET-MAD's zero-point and 300 K vibrations. The sheet is cut from the 2H crystal, as r²SCAN+rVV10 relaxes that. Its edges are the free sheet's in HSE06, each moved as spin–orbit coupling moves r²SCAN's. The code is our DFT code, but for the crystal, the spin–orbit shifts and the glass's ε∞, which are VASP's.", "check_against_measurements": {"summary": "This method failed its check, against 20 barriers for holes by photoemission on MoS₂ and WS₂ of one or more layers. A change of insulator was 1.31 eV off (root mean square), where 0.5 was allowed and predicting no change gives 1.28. The values were 1.0 eV off, and the worst, one each of TiO₂ and ZnO, 2.5 eV. Three changes of channel on silica were 0.95 eV off, against 0.57. Six conduction edges by internal photoemission were from 0.4 eV too low to 1.4 eV too high. These figures are from before hydrogen was tethered to the anions in the melt. The channel's gap, which the barrier for electrons subtracts, is unchecked, as are the density, the permittivity and the bonds.", "properties": {}}, "caveats": ["The barriers rest on the dipoles of the film's faces, which the potential and the assumed amount of hydrogen set, and the standard errors leave that out. The potential feels no long-range field, and nothing keeps a film unpolarised. So a stack's barriers are for the film's middle, between faces whose own can differ by 2 eV. An insulator that is grown on a sheet may meet it quite differently, and its screening of the sheet's gap isn't included.", "A stack has a gap if r²SCAN gives it over 0.3 eV at its one k-point. The others are averaged in, and the mean is unsound if they are the majority.", "By our own rule, a cell is partly crystallised if its cations' strongest Bragg peak is over half a perfect crystal's. Glassy ones have 0.15 to 0.4 of it, and some lie between.", "The hybrid's gaps of these glasses can miss those of real films by about 2 eV either way. Silica's is 9.9 eV against a measured 8.9 (Afanas'ev and Stesmans, 2000).", "The quick quench leaves defects in some films, such as molecules of water, or silicon with under four anions."], "this_stack": {"electron_barrier_ev": -0.588, "hole_barrier_ev": 5.032, "r2scan_gap_at_one_k_point_ev": 1.175}, "mean_of_all_stacks": {"electron_barrier_ev": 0.31, "hole_barrier_ev": 4.136, "percent_with_a_gap": 100.0}, "partly_crystallised": false, "strongest_bragg_peak_of_the_cations": 0.217, "closest_pair_across_without_hydrogen": {"atoms": "Se–O", "angstrom": 2.97}, "hydrogens_on_no_anion": 0, "oxygens_with_two_or_more_hydrogens": 0, "quench_ps": 14.4, "structure_from_learned_potential": {"lattice_angstrom": [[11.424, 0.0, 0.0], [-5.712, 9.894, 0.0], [0.0, 0.0, 26.645]], "sites_fractional": [["W", 0.1521, 0.6346, 0.0533], ["Se", 0.8186, 0.301, 0.9912], ["Se", 0.8184, 0.302, 0.1162], ["W", 0.3191, 0.9688, 0.054], ["Se", 0.9853, 0.635, 0.991], ["Se", 0.9847, 0.6337, 0.1148], ["W", 0.1527, 0.1358, 0.0541], ["Se", 0.8184, 0.8016, 0.9921], ["Se", 0.8203, 0.8021, 0.1166], ["W", 0.3179, 0.4676, 0.054], ["Se", 0.9858, 0.1352, 0.9919], ["Se", 0.986, 0.1361, 0.1166], ["W", 0.4854, 0.8014, 0.0542], ["Se", 0.1525, 0.4681, 0.9912], ["Se", 0.1517, 0.4691, 0.1163], ["W", 0.4856, 0.3022, 0.0538], ["Se", 0.1533, 0.9696, 0.9916], ["Se", 0.1523, 0.9684, 0.1163], ["W", 0.6526, 0.6347, 0.0548], ["Se", 0.319, 0.3021, 0.9916], ["Se", 0.3192, 0.3021, 0.1166], ["W", 0.8192, 0.9689, 0.0545], ["Se", 0.4867, 0.6341, 0.9927], ["Se", 0.4839, 0.6339, 0.1161], ["W", 0.6525, 0.1351, 0.0539], ["Se", 0.3195, 0.8022, 0.9916], ["Se", 0.3178, 0.8011, 0.1161], ["W", 0.818, 0.4673, 0.0533], ["Se", 0.486, 0.1354, 0.9918], ["Se", 0.4857, 0.136, 0.1158], ["W", 0.9862, 0.8021, 0.0536], ["Se", 0.6513, 0.4687, 0.9914], ["Se", 0.6522, 0.4675, 0.1165], ["W", 0.9853, 0.302, 0.0539], ["Se", 0.6523, 0.9676, 0.9919], ["Se", 0.6516, 0.9682, 0.1165], ["O", 0.8134, 0.6854, 0.4801], ["Al", 0.291, 0.4474, 0.7758], ["Ga", 0.4456, 0.3376, 0.2587], ["Al", 0.2108, 0.5499, 0.3377], ["Ga", 0.5039, 0.5408, 0.3533], ["O", 0.5633, 0.6507, 0.4217], ["O", 0.516, 0.9977, 0.3848], ["Al", 0.9027, 0.7532, 0.2562], ["O", 0.2734, 0.9966, 0.637], ["O", 0.2745, 0.7859, 0.8328], ["Ga", 0.7937, 0.9272, 0.423], ["Al", 0.5621, 0.4289, 0.7434], ["O", 0.9308, 0.1014, 0.4382], ["O", 0.2068, 0.0514, 0.5556], ["O", 0.4714, 0.5021, 0.6068], ["O", 0.3077, 0.4917, 0.465], ["O", 0.696, 0.3191, 0.526], ["Al", 0.1558, 0.1067, 0.4091], ["Al", 0.3637, 0.3749, 0.4558], ["O", 0.1321, 0.3747, 0.7393], ["Al", 0.3455, 0.5475, 0.5947], ["O", 0.2986, 0.8456, 0.5603], ["Al", 0.1058, 0.7158, 0.7047], ["O", 0.9825, 0.8454, 0.7924], ["O", 0.4681, 0.1343, 0.4929], ["O", 0.5597, 0.4271, 0.3166], ["Ga", 0.4811, 0.2795, 0.3601], ["O", 0.3318, 0.6955, 0.3793], ["Ga", 0.3513, 0.9454, 0.6878], ["O", 0.4904, 0.9578, 0.6462], ["O", 0.0586, 0.9651, 0.4556], ["Al", 0.0102, 0.3607, 0.5898], ["Al", 0.8645, 0.1074, 0.5001], ["Al", 0.569, 0.8228, 0.5283], ["O", 0.429, 0.9978, 0.2235], ["Ga", 0.4656, 0.7797, 0.7408], ["O", 0.9734, 0.0645, 0.5375], ["Al", 0.7564, 0.8342, 0.3256], ["O", 0.856, 0.8704, 0.273], ["O", 0.2738, 0.0459, 0.8054], ["O", 0.4097, 0.4428, 0.7325], ["Ga", 0.4097, 0.6646, 0.4357], ["O", 0.0287, 0.7247, 0.2239], ["O", 0.1663, 0.6221, 0.4738], ["Al", 0.1358, 0.7746, 0.2838], ["O", 0.1843, 0.9505, 0.2598], ["Ga", 0.9285, 0.566, 0.5949], ["O", 0.7608, 0.1752, 0.4762], ["O", 0.1252, 0.1047, 0.7302], ["Al", 0.6514, 0.0681, 0.6206], ["O", 0.3875, 0.641, 0.7832], ["O", 0.9553, 0.7147, 0.6933], ["O", 0.089, 0.3786, 0.2969], ["Ga", 0.6816, 0.0769, 0.3494], ["Al", 0.5386, 0.1312, 0.2621], ["Al", 0.622, 0.3411, 0.6266], ["Al", 0.2558, 0.0428, 0.3184], ["O", 0.515, 0.2939, 0.7823], ["Al", 0.1639, 0.8795, 0.5731], ["O", 0.6816, 0.2296, 0.6302], ["Ga", 0.038, 0.5765, 0.4224], ["O", 0.0811, 0.4663, 0.3855], ["O", 0.879, 0.2011, 0.563], ["O", 0.4288, 0.3892, 0.3963], ["O", 0.1256, 0.2391, 0.3809], ["Al", 0.7188, 0.8534, 0.6678], ["Ga", 0.9779, 0.4474, 0.2847], ["O", 0.3291, 0.4935, 0.3315], ["O", 0.1883, 0.4536, 0.5603], ["Al", 0.6421, 0.6164, 0.4754], ["O", 0.382, 0.6558, 0.8942], ["Al", 0.9944, 0.2698, 0.4075], ["O", 0.012, 0.4786, 0.6361], ["Ga", 0.6182, 0.1259, 0.5171], ["O", 0.8915, 0.4567, 0.2298], ["O", 0.6061, 0.6838, 0.3107], ["Al", 0.3041, 0.9099, 0.7925], ["Al", 0.1086, 0.1562, 0.6723], ["O", 0.8614, 0.4469, 0.4385], ["Al", 0.9292, 0.8243, 0.6502], ["O", 0.1056, 0.7999, 0.5119], ["Ga", 0.6496, 0.6126, 0.5877], ["Al", 0.349, 0.8572, 0.3793], ["O", 0.1414, 0.623, 0.2963], ["Ga", 0.8514, 0.7342, 0.7507], ["O", 0.1974, 0.8792, 0.7359], ["Al", 0.0491, 0.44, 0.781], ["O", 0.2975, 0.3253, 0.8191], ["O", 0.4338, 0.923, 0.7486], ["O", 0.1027, 0.9958, 0.3549], ["Ga", 0.1961, 0.3109, 0.3182], ["O", 0.6733, 0.1245, 0.2869], ["O", 0.3263, 0.1282, 0.3935], ["Al", 0.121, 0.9812, 0.7668], ["O", 0.5985, 0.9893, 0.5575], ["O", 0.0363, 0.2458, 0.6367], ["Al", 0.3136, 0.1475, 0.6064], ["Al", 0.3727, 0.8142, 0.612], ["O", 0.2488, 0.7548, 0.6626], ["Al", 0.5373, 0.3018, 0.5199], ["O", 0.8382, 0.8176, 0.3825], ["Al", 0.1616, 0.4737, 0.4961], ["O", 0.4776, 0.2608, 0.5825], ["Ga", 0.4465, 0.0847, 0.4262], ["O", 0.4394, 0.7228, 0.5834], ["O", 0.4017, 0.2188, 0.8874], ["O", 0.1779, 0.4817, 0.8252], ["Al", 0.9844, 0.787, 0.4698], ["O", 0.2284, 0.2144, 0.4704], ["O", 0.8848, 0.3464, 0.7959], ["O", 0.6261, 0.7686, 0.2086], ["O", 0.7221, 0.9235, 0.487], ["O", 0.7615, 0.7658, 0.6208], ["O", 0.4365, 0.1404, 0.3101], ["O", 0.7176, 0.9406, 0.3617], ["O", 0.0931, 0.5746, 0.735], ["Al", 0.2648, 0.7965, 0.4943], ["O", 0.0086, 0.006, 0.6335], ["O", 0.0109, 0.3371, 0.4733], ["Al", 0.2992, 0.6509, 0.8398], ["O", 0.3083, 0.8974, 0.4391], ["O", 0.9766, 0.7359, 0.3124], ["O", 0.5581, 0.7742, 0.6902], ["O", 0.8438, 0.8576, 0.7055], ["O", 0.7385, 0.5079, 0.5989], ["O", 0.4308, 0.7822, 0.4862], ["O", 0.2526, 0.8756, 0.3337], ["O", 0.2761, 0.2224, 0.2907], ["O", 0.289, 0.5038, 0.6565], ["O", 0.2746, 0.2479, 0.6447], ["O", 0.0075, 0.7574, 0.6023], ["Al", 0.6018, 0.6318, 0.2447], ["Ga", 0.7412, 0.4423, 0.2622], ["Al", 0.9924, 0.8234, 0.3667], ["Al", 0.8537, 0.3556, 0.4954], ["Al", 0.4001, 0.4139, 0.6668], ["O", 0.8345, 0.2294, 0.3778], ["Al", 0.7783, 0.3484, 0.3839], ["Al", 0.1151, 0.0762, 0.5085], ["O", 0.7025, 0.5785, 0.7577], ["O", 0.581, 0.2958, 0.2369], ["O", 0.7644, 0.0074, 0.6349], ["O", 0.8261, 0.4317, 0.3249], ["Al", 0.9275, 0.0911, 0.601], ["O", 0.9589, 0.4653, 0.5457], ["O", 0.5473, 0.382, 0.6765], ["O", 0.6023, 0.6787, 0.5301], ["O", 0.7465, 0.604, 0.2438], ["Ga", 0.13, 0.4743, 0.6844], ["O", 0.4604, 0.4814, 0.2272], ["O", 0.6051, 0.2631, 0.3995], ["O", 0.5217, 0.4308, 0.4903], ["Al", 0.3832, 0.2222, 0.823], ["O", 0.0232, 0.7285, 0.413], ["H", 0.2493, 0.973, 0.2328], ["H", 0.9831, 0.6253, 0.2175], ["H", 0.7071, 0.8505, 0.2181], ["H", 0.4627, 0.9465, 0.2065], ["H", 0.3611, 0.1312, 0.9026], ["H", 0.814, 0.3673, 0.7918], ["H", 0.4377, 0.7438, 0.9082], ["H", 0.2555, 0.3235, 0.8507]]}, "structure_after_r2scan": {"lattice_angstrom": [[11.424, 0.0, 0.0], [-5.712, 9.894, 0.0], [0.0, 0.0, 26.645]], "sites_fractional": [["W", 0.1776, 0.6121, 0.0543], ["Se", 0.8444, 0.2795, 0.9911], ["Se", 0.8429, 0.2789, 0.1171], ["W", 0.3434, 0.9457, 0.0549], ["Se", 0.0104, 0.6128, 0.9918], ["Se", 0.0098, 0.6105, 0.116], ["W", 0.1771, 0.1124, 0.0553], ["Se", 0.8436, 0.779, 0.9923], ["Se", 0.844, 0.7794, 0.1179], ["W", 0.3426, 0.4449, 0.0549], ["Se", 0.0106, 0.1123, 0.9924], ["Se", 0.0098, 0.1129, 0.1176], ["W", 0.5104, 0.7791, 0.0546], ["Se", 0.177, 0.4454, 0.9916], ["Se", 0.1764, 0.4458, 0.1176], ["W", 0.51, 0.2801, 0.0546], ["Se", 0.1771, 0.9463, 0.9922], ["Se", 0.1772, 0.9455, 0.1179], ["W", 0.6774, 0.6122, 0.0551], ["Se", 0.3422, 0.2789, 0.9924], ["Se", 0.3438, 0.2792, 0.1181], ["W", 0.8434, 0.9457, 0.0549], ["Se", 0.5109, 0.6113, 0.9925], ["Se", 0.509, 0.6116, 0.1168], ["W", 0.678, 0.1132, 0.0537], ["Se", 0.3438, 0.78, 0.9921], ["Se", 0.3438, 0.7786, 0.1174], ["W", 0.8426, 0.4446, 0.0541], ["Se", 0.5093, 0.1126, 0.992], ["Se", 0.512, 0.1138, 0.1165], ["W", 0.0105, 0.7795, 0.0548], ["Se", 0.676, 0.4459, 0.9917], ["Se", 0.6774, 0.4454, 0.1175], ["W", 0.01, 0.2796, 0.0546], ["Se", 0.6773, 0.9451, 0.9916], ["Se", 0.6766, 0.9474, 0.1167], ["O", 0.807, 0.6899, 0.4812], ["Al", 0.2888, 0.4505, 0.7761], ["Ga", 0.4352, 0.3406, 0.258], ["Al", 0.2007, 0.5537, 0.3369], ["Ga", 0.494, 0.5432, 0.352], ["O", 0.5574, 0.659, 0.4223], ["O", 0.5074, 0.0022, 0.3844], ["Al", 0.8919, 0.7551, 0.2558], ["O", 0.2712, 0.0044, 0.6375], ["O", 0.2724, 0.7852, 0.8326], ["Ga", 0.7868, 0.9347, 0.4228], ["Al", 0.5581, 0.4328, 0.7413], ["O", 0.9241, 0.1081, 0.4385], ["O", 0.2018, 0.0584, 0.5561], ["O", 0.4676, 0.5101, 0.6058], ["O", 0.3019, 0.5, 0.4647], ["O", 0.6904, 0.3274, 0.5257], ["Al", 0.1484, 0.113, 0.4094], ["Al", 0.3568, 0.3824, 0.4557], ["O", 0.1299, 0.3772, 0.7383], ["Al", 0.3413, 0.5548, 0.5938], ["O", 0.2934, 0.8526, 0.5602], ["Al", 0.1017, 0.7193, 0.705], ["O", 0.9787, 0.8496, 0.7927], ["O", 0.4633, 0.1401, 0.4931], ["O", 0.5496, 0.4292, 0.3165], ["Ga", 0.4719, 0.2831, 0.3601], ["O", 0.3229, 0.7014, 0.3788], ["Ga", 0.3465, 0.9513, 0.6885], ["O", 0.4861, 0.9639, 0.647], ["O", 0.0528, 0.9722, 0.4563], ["Al", 0.0048, 0.3678, 0.5894], ["Al", 0.8587, 0.1134, 0.5005], ["Al", 0.5629, 0.8298, 0.5279], ["O", 0.4112, 0.987, 0.2299], ["Ga", 0.4588, 0.7828, 0.7399], ["O", 0.9672, 0.0693, 0.5382], ["Al", 0.7469, 0.8383, 0.3258], ["O", 0.8476, 0.8732, 0.2739], ["O", 0.2721, 0.0488, 0.8062], ["O", 0.4063, 0.448, 0.7314], ["Ga", 0.4037, 0.6729, 0.4347], ["O", 0.0189, 0.7295, 0.2231], ["O", 0.1586, 0.6291, 0.4739], ["Al", 0.127, 0.7789, 0.2824], ["O", 0.1652, 0.9535, 0.2604], ["Ga", 0.9254, 0.5741, 0.5944], ["O", 0.7554, 0.182, 0.4775], ["O", 0.1245, 0.1082, 0.7305], ["Al", 0.6468, 0.0736, 0.6214], ["O", 0.3847, 0.6439, 0.7818], ["O", 0.9522, 0.7206, 0.6937], ["O", 0.0793, 0.3833, 0.2976], ["Ga", 0.6738, 0.0834, 0.3495], ["Al", 0.5255, 0.1308, 0.2624], ["Al", 0.6191, 0.3489, 0.6251], ["Al", 0.245, 0.0479, 0.3172], ["O", 0.5087, 0.291, 0.7763], ["Al", 0.1592, 0.8867, 0.573], ["O", 0.6756, 0.2351, 0.6288], ["Ga", 0.0313, 0.5837, 0.4217], ["O", 0.075, 0.4725, 0.3862], ["O", 0.8759, 0.2081, 0.5636], ["O", 0.4229, 0.3962, 0.3966], ["O", 0.1186, 0.2452, 0.3811], ["Al", 0.7144, 0.8591, 0.668], ["Ga", 0.9682, 0.4512, 0.2828], ["O", 0.3189, 0.4969, 0.332], ["O", 0.1828, 0.4605, 0.5598], ["Al", 0.6357, 0.624, 0.4753], ["O", 0.3836, 0.6372, 0.8904], ["Al", 0.9879, 0.2766, 0.4074], ["O", 0.0075, 0.4849, 0.6359], ["Ga", 0.6133, 0.1336, 0.5182], ["O", 0.8779, 0.4546, 0.2286], ["O", 0.5971, 0.688, 0.3113], ["Al", 0.3015, 0.9121, 0.7938], ["Al", 0.1057, 0.1637, 0.6735], ["O", 0.855, 0.4531, 0.438], ["Al", 0.9257, 0.8312, 0.6511], ["O", 0.0996, 0.8071, 0.5121], ["Ga", 0.6466, 0.6209, 0.5872], ["Al", 0.3396, 0.8632, 0.3782], ["O", 0.1312, 0.6268, 0.2957], ["Ga", 0.847, 0.7387, 0.7512], ["O", 0.1933, 0.8818, 0.7368], ["Al", 0.046, 0.4409, 0.7802], ["O", 0.3035, 0.3332, 0.8196], ["O", 0.43, 0.9271, 0.7488], ["O", 0.0951, 0.0017, 0.3555], ["Ga", 0.1866, 0.3149, 0.3174], ["O", 0.666, 0.1356, 0.2878], ["O", 0.3188, 0.1356, 0.3953], ["Al", 0.1193, 0.9854, 0.7679], ["O", 0.5935, 0.9953, 0.5582], ["O", 0.0327, 0.2534, 0.6376], ["Al", 0.3099, 0.1545, 0.6067], ["Al", 0.3687, 0.8224, 0.6119], ["O", 0.2447, 0.7615, 0.6625], ["Al", 0.5313, 0.3086, 0.519], ["O", 0.8311, 0.8239, 0.3828], ["Al", 0.1556, 0.4813, 0.4954], ["O", 0.4725, 0.2683, 0.5819], ["Ga", 0.4392, 0.0901, 0.4262], ["O", 0.4338, 0.73, 0.5831], ["O", 0.4295, 0.2371, 0.8832], ["O", 0.1748, 0.4845, 0.8239], ["Al", 0.9778, 0.7936, 0.47], ["O", 0.2214, 0.2225, 0.4714], ["O", 0.8795, 0.3392, 0.7896], ["O", 0.6146, 0.7731, 0.2102], ["O", 0.7158, 0.9304, 0.4871], ["O", 0.7587, 0.773, 0.6209], ["O", 0.4255, 0.1422, 0.3112], ["O", 0.711, 0.9475, 0.3616], ["O", 0.0894, 0.5771, 0.7343], ["Al", 0.2591, 0.8034, 0.4941], ["O", 0.0046, 0.0136, 0.6348], ["O", 0.0045, 0.344, 0.4733], ["Al", 0.2997, 0.6516, 0.84], ["O", 0.3012, 0.9029, 0.4388], ["O", 0.9676, 0.7391, 0.3121], ["O", 0.5527, 0.7785, 0.6895], ["O", 0.8383, 0.8616, 0.7061], ["O", 0.7361, 0.5165, 0.5984], ["O", 0.4243, 0.789, 0.486], ["O", 0.2405, 0.8802, 0.3333], ["O", 0.2669, 0.2253, 0.2913], ["O", 0.2859, 0.5109, 0.6557], ["O", 0.2705, 0.255, 0.6447], ["O", 0.0042, 0.7645, 0.6028], ["Al", 0.5914, 0.6357, 0.2446], ["Ga", 0.7292, 0.4425, 0.2606], ["Al", 0.9844, 0.8287, 0.3658], ["Al", 0.8478, 0.3629, 0.4948], ["Al", 0.3969, 0.4219, 0.6657], ["O", 0.8271, 0.2352, 0.3785], ["Al", 0.7709, 0.3546, 0.3831], ["Al", 0.1096, 0.0831, 0.509], ["O", 0.6983, 0.582, 0.7571], ["O", 0.5665, 0.2951, 0.237], ["O", 0.7606, 0.0139, 0.6355], ["O", 0.8174, 0.4368, 0.3243], ["Al", 0.9238, 0.0983, 0.6018], ["O", 0.9525, 0.4713, 0.5456], ["O", 0.545, 0.3919, 0.6743], ["O", 0.5977, 0.6872, 0.5302], ["O", 0.7348, 0.6056, 0.2446], ["Ga", 0.1257, 0.4769, 0.6838], ["O", 0.446, 0.486, 0.2302], ["O", 0.5977, 0.2685, 0.3996], ["O", 0.5146, 0.4381, 0.4904], ["Al", 0.3868, 0.2267, 0.8212], ["O", 0.0152, 0.7351, 0.4129], ["H", 0.2116, 0.9788, 0.2284], ["H", 0.977, 0.6336, 0.2131], ["H", 0.6987, 0.8553, 0.2157], ["H", 0.4423, 0.943, 0.2071], ["H", 0.4163, 0.1622, 0.9034], ["H", 0.8075, 0.3559, 0.7976], ["H", 0.4644, 0.71, 0.9045], ["H", 0.2765, 0.3412, 0.8533]]}, "definitions": "The barrier for holes is the channel's valence edge less the insulator's, and that for electrons is the insulator's conduction edge less the channel's. By our own rule, the glass's valence edge passes over one filled level for every 20 anions, which in oxides usually puts it 0.2 to 0.7 eV under the highest, and with nitrogen can put it further. Its conduction edge passes over up to as many empty levels that are spread over fewer than ten atoms.", "run_times": ["r²SCAN and HSE06 on the channel in our DFT code, 2 runs (3 to 12 atoms): 24 to 45 s each on 16 vCPUs (AMD EPYC, Intel Xeon).", "melt, quench and vibrations of the glass with PET-MAD, 6 runs (125 atoms): 1,809 to 3,033 s each on 4 vCPUs (AMD EPYC, Intel Xeon).", "r²SCAN relaxation of the glass in our DFT code, 6 runs (125 atoms): 130 to 569 s each on 16 vCPUs (AMD EPYC).", "levels of the glass in our DFT code, once with HSE06 and twice with dielectric-dependent PBE0, 6 runs (125 atoms): 205 to 572 s each on 16 vCPUs (AMD EPYC, Intel Xeon).", "melt and quench of the film with PET-MAD, 16 runs (162 atoms): 1,930 to 3,237 s each on 4 vCPUs (AMD EPYC).", "relaxation of the sheet on the film with PET-MAD and D3, 16 runs (198 atoms): 364 to 980 s each on 4 vCPUs (AMD EPYC).", "r²SCAN+rVV10 relaxation of the stack in our DFT code, 16 runs (198 atoms): 70 to 210 s each on 16 vCPUs (AMD EPYC, Intel Xeon)."]}